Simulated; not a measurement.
{"formula": "EuAu2In4", "space_group": "Pnma", "property": "electric field gradients and quadrupole couplings", "method": {"name": "r²SCAN", "program": "dft", "known_error": "These runs use the DFT code's usual PAW data, as the ground state did."}, "notes": ["The gradients are for atoms at rest. Vzz is the tensor's principal value of largest size. A coupling is the size of eQVzz/h, for the isotope's tabulated quadrupole moment Q (Stone, IAEA, INDC(NDS)-0833, 2021). A site's number counts its element's sites in the structure's order.", "Spin–orbit coupling is left out, which can move the gradients at and beside Eu, Au and In. In our tests it moved some heavy elements' by next to nothing, and Bi's in Bi₂Se₃ by over half.", "We haven't compared a gradient at Eu with measurement, so the known error doesn't cover it.", "The gradients are those of the magnetic state, whose order, uneven filling of the orbitals or slight distortion can give a site a gradient or an asymmetry that the structure's symmetry forbids. Where it makes a site's atoms differ, the largest is given. An NQR line leaves out the hyperfine field of that order, which would split it.", "The remaining notes are on the crystal's structure and ground state.", "r²SCAN puts Eu's filled 4f levels too high, which narrows the gap of a compound of divalent Eu or closes it, and its volume can be 5% too small.", "r²SCAN can choose the wrong magnetic order in a metal."], "caution": "Some of these results are doubtful; see the notes after them.", "values": {"sites": {"Eu": {"Vzz_1e21_V_per_m2": 7.53, "asymmetry": 0.52, "isotope": "151Eu", "quadrupole_coupling_size_MHz": 164, "highest_NQR_line_MHz": 47.1}, "Au1": {"Vzz_1e21_V_per_m2": -5.06, "asymmetry": 0.71, "Vzz_axis": "along b", "isotope": "197Au", "quadrupole_coupling_size_MHz": 66.9, "highest_NQR_line_MHz": 36.1}, "Au2": {"Vzz_1e21_V_per_m2": -4.95, "asymmetry": 0.79, "Vzz_axis": "at 22° to its shortest bond (to In)", "isotope": "197Au", "quadrupole_coupling_size_MHz": 65.5, "highest_NQR_line_MHz": 36.0}, "In1": {"Vzz_1e21_V_per_m2": -7.85, "asymmetry": 0.47, "isotope": "115In", "quadrupole_coupling_size_MHz": 147, "highest_NQR_line_MHz": 24.0}, "In2": {"Vzz_1e21_V_per_m2": -6.18, "asymmetry": 0.76, "isotope": "115In", "quadrupole_coupling_size_MHz": 115, "highest_NQR_line_MHz": 18.3}, "In3": {"Vzz_1e21_V_per_m2": -6.6, "asymmetry": 0.35, "isotope": "115In", "quadrupole_coupling_size_MHz": 123, "highest_NQR_line_MHz": 20.3}, "In4": {"Vzz_1e21_V_per_m2": 7.95, "asymmetry": 0.68, "isotope": "115In", "quadrupole_coupling_size_MHz": 148, "highest_NQR_line_MHz": 23.8}}}, "structure": {"cell": {"a": 18.598, "b": 4.641, "c": 7.574}, "sites": [["Eu", "4c", 0.1429, 0.25, 0.033], ["Au", "4c", 0.2168, 0.25, 0.5396], ["Au", "4c", 0.4611, 0.25, 0.748], ["In", "4c", 0.0658, 0.25, 0.4827], ["In", "4c", 0.3114, 0.25, 0.2413], ["In", "4c", 0.3141, 0.25, 0.8338], ["In", "4c", 0.4649, 0.25, 0.3628]], "relaxed_in": "r²SCAN", "starting_structure": "a measured one from the Crystallography Open Database"}, "ground_state": {"method": "r²SCAN", "program": "dft", "energy_above_hull_meV_per_atom": 0, "magnetic_order": "antiferromagnetic", "kind_of_order_is_decided_in_this_method": false}, "notes_on_the_results": {"notes": ["At Au1, a coarser mesh of k-points changes the gradient by 16%.", "At Au2, a coarser mesh of k-points changes the gradient by 12%.", "By Löwdin's projections in the DFT code, Au1's d orbitals hold 9.59 electrons, and dxy + dx²−y² − (dxz + dyz)/2 − dz² is +0.02, with z along the axis of Vzz; Au2's d orbitals hold 9.59 electrons, and dxy + dx²−y² − (dxz + dyz)/2 − dz² is −0.01, with z along the axis of Vzz. These counts move charge from anions to cations, so they compare only between sites with like neighbours, and to about 0.03 electron. A positive imbalance makes Vzz more positive, but uneven p orbitals, which aren't counted, often outweigh it.", "The gradient at Au1 and Au2 is less sure than the known error says. Those of linear gold(I) were 11 to 38% too small, and those of square-planar gold(III) up to 1.9 mm/s off, most of all where the measured one is near zero.", "At Eu, In1, In2, In3 and In4, a coarser mesh of k-points may change the gradient by up to a quarter, or by 0.04 × 10²¹ V/m² where it is small.", "The remaining notes are on the crystal's structure and ground state.", "The magnetic order is undecided, since the lowest states are too close to rank with confidence."]}, "run_times": {"this_property": ["r²SCAN single point with electric field gradients (56 atoms, 80 k-points, spin-polarised): 5.4 min on 60 vCPUs (Intel Xeon).", "r²SCAN single point with electric field gradients on a coarser k-mesh as a check (56 atoms, 50 k-points, spin-polarised): 5.7 min on 16 vCPUs (Intel Xeon).", "r²SCAN single point (56 atoms, 80 k-points, spin-polarised): 7.0 min on 32 vCPUs (AMD EPYC).", "Together these used 11 vCPU-hours."]}}